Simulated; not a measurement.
{"formula": "CaLaPtZn", "space_group": "Amm2", "property": "Bader charges", "method": {"name": "r²SCAN, with Bader's analysis of the density", "program": "our DFT code", "known_error": "In our tests on over 100 crystals, our DFT code's and VASP's mean charges of an element differed by 0.01 e in the median, and by about 0.3 e at most, in perchlorates, where our DFT code's match a calculation with all the electrons."}, "notes": ["A Bader charge is not an oxidation state: in a salt it's usually smaller, and in an alloy it also counts how the atoms share the space.", "Our own script averages the atoms' charges, and gives any maximum of the density on a bond between two like atoms of a non-metal or metalloid to those atoms.", "Electrons between the atoms, as in an electride, count as an atom's unless the density has a maximum there.", "The values leave out spin–orbit coupling."], "structure": {"cell": {"a": 4.216, "b": 4.14, "c": 11.612}, "sites": [["Ca", "2a", 0, 0, 0], ["La", "2b", 0.5, 0, 0.2808], ["Pt", "2a", 0, 0, 0.7212], ["Zn", "2b", 0.5, 0, 0.5735]], "relaxed_in": "r²SCAN", "starting_structure": "a calculated one from the Alexandria database"}, "values": {"mean_charges_e": {"Ca": 1.34, "La": 1.37, "Pt": -1.85, "Zn": -0.86}, "mean_basin_volumes_Å3": {"Ca": 15.4, "La": 24.6, "Pt": 33.6, "Zn": 27.8}}, "ground_state": {"method": "r²SCAN", "program": "our DFT code", "energy_above_hull_meV_per_atom": 16, "magnetic_order": "none"}, "run_times": {"this_property": ["Our DFT code, r²SCAN single point with Bader charges (4 atoms, 2,112 k-points): 46 s on 4 vCPUs (AMD EPYC)."]}}